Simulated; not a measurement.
{"formula": "MgSn2O5", "space_group": "Cmcm", "property": "point defect", "of": {"defect": "interstitial O"}, "method": {"name": "r²SCAN supercell at one k-point, searched from several starting structures in PBEsol, relaxed in VASP, given its energies by single points in our DFT code, corrected for its size, and set against HSE06's band edges", "program": "VASP 6.6.1 for the supercells' structures, with our DFT code for their energies, our DFT code for the band edges and the permittivity, and pydefect 0.10.1 for the correction", "known_error": "This sort of defect wasn't checked systematically, but donors' levels deeper than 0.1 eV were 0.4 eV from measured ones on average, and anion vacancies' 0.6 eV; formation energies were 0.5 eV off for Schottky and Frenkel pairs, nearly all in halides, and a like calculation of neutral oxygen vacancies was 0.8 eV off. All those tests but the oxygen vacancies' had VASP's energies for the supercells, and not our DFT code's. The cells weren't relaxed again in our DFT code, which would usually change the energies only slightly. A capture's relaxation and emission peak are more sensitive to that."}, "notes": ["Charges from +4 to −2 were calculated, in a supercell of 80 atoms whose images lie 10.2 Å apart. There, at one mean-value k-point, away from Γ, VASP relaxed 25 defect structures with PBEsol, and then, with r²SCAN, the best at each charge that the defect held. A relaxation stops, often at its first step in the second functional, once it is predicted to gain under 4 meV more in the first or 8 meV in the second, and that gain is counted. One that runs out of steps may have up to 50 meV left. The size correction (after Kumagai and Oba) uses a static permittivity of 8.1 to 10.8 by axis.", "The remaining notes are on the crystal's structure and ground state.", "The gap in r²SCAN is typically 20 to 30% too narrow, by our tests."], "caution": "Some of these results are doubtful; see the notes after them.", "structure": {"cell": {"a": 3.941, "b": 10.319, "c": 10.214}, "sites": [["Mg", "4c", 0, 0.1877, 0.25], ["Sn", "8f", 0, 0.1356, 0.5666], ["O", "4c", 0, 0.7745, 0.25], ["O", "8f", 0, 0.0516, 0.1151], ["O", "8f", 0, 0.3059, 0.0642]], "relaxed_in": "r²SCAN", "starting_structure": "a calculated one from the Materials Project"}, "values": {"host_band_gap_eV": 3.6, "stable_charges": [2, 1, 0, -2], "transition_levels": [{"charges": "+2/+1", "above_valence_band_eV": 0.79, "below_conduction_band_eV": 2.81}, {"charges": "+1/0", "above_valence_band_eV": 1.17, "below_conduction_band_eV": 2.43}, {"charges": "0/-2", "above_valence_band_eV": 2.96, "below_conduction_band_eV": 0.64}], "formation_energy_with_fermi_level_at_valence_band_top_eV": {"+2": 0.61, "+1": 1.41, "0": 2.58, "-1": 5.76, "-2": 8.5}, "formation_energy_with_fermi_level_in_mid_gap_eV": 2.58, "growth_for_these_energies": {"favours_the_defect": "most", "chemical_potentials_from_elements_at_0_K_eV": {"O": -1.1}, "in_equilibrium_with": ["the phases into which the crystal would decompose, in its place", "O₂ gas at 1000 K and 1 bar"]}, "opposite_growth": {"chemical_potentials_from_elements_at_0_K_eV": {"O": -2.8}, "in_equilibrium_with": ["the phases into which the crystal would decompose, in its place", "elemental Sn", "solid SnO₂ from the Materials Project"], "adds_to_formation_energy_eV": 1.7}, "unpaired_electrons": {"+2": 0, "+1": 1, "0": 0, "-2": 0}, "capture_of_a_carrier": {"charge_before": 1, "captures": "electron", "zero_phonon_line_eV": 2.43, "relaxation_energy_eV": null, "mean_phonon_energy_meV": null, "huang_rhys_factor": null, "classical_barrier_to_nonradiative_capture_eV": null, "emission_peak_if_radiative_eV": null, "emission_width_at_300_K_eV": null}}, "ground_state": {"method": "r²SCAN", "program": "our DFT code", "energy_above_hull_meV_per_atom": 57, "magnetic_order": "none"}, "notes_on_the_results": {"notes": ["Aligned by the mean electrostatic potential, HSE06's valence-band top lies 0.76 eV below r²SCAN's, and its conduction-band bottom 0.21 eV above r²SCAN's, whose gap is 2.62 eV with the supercell's settings. These values leave out spin–orbit coupling, which hardly changes the ground state's gap. Unless it is said below, a deep level stays put while those edges move, so its depth changes by that edge's shift.", "The formation energies and levels are from single points in our DFT code with r²SCAN, at the same k-point, on the structures that VASP relaxed: the perfect cell's and the defect's at charges of +4, +2, +1, 0, −1 and −2. The elements' energies are our DFT code's too, as the chemical potentials are. The structures, the spins, the orbitals that decide which states count and the relaxation that follows a capture are VASP's. So are r²SCAN's own gap and band edges above, and the energy by which the perfect crystal traps a carrier, which therefore compares only roughly with the energies here. Any other structure's energy is VASP's, plus the two codes' difference at the nearest of those charges.", "The level (0/−2) takes more than one electron at once (negative U), and there the charge −1 lies 0.22 eV higher.", "At a charge of −2, it has 2 Sn at 2.07 Å and 1 O at 2.45 Å. At a charge of 0, it has 1 O at 1.59 Å, and one O atom has moved 0.8 Å away from it. At a charge of +1, with one unpaired electron and 88% of the atoms' spin on two O, it has 1 O at 1.41 Å, and one O atom has moved 0.8 Å away from it. At a charge of +2, it has 2 O at 1.48 Å, and 2 O atoms have moved 0.8 Å towards it.", "These energies put the crystal 57 meV per atom above its competing phases of other formulas, so it is taken as level with them, which narrows the chemical potentials' range or fixes them. From its element at 0 K, whatever else that would form, it costs 1.10 eV less.", "At a charge of +1 the defect can capture an electron from the conduction-band bottom, which frees 2.43 eV. The energy that the atoms then give to phonons is uncertain, since before they move the captured carrier may lie partly in a band, so it isn't given, and nor is what follows from it. Any error in HSE06's gap passes into these energies.", "These numbers aren't settled, and are only for information. With the Fermi level at the valence-band top, the formation energy came out at 3.63 eV at a charge of +4.", "O₂ is taken as no richer than at 1000 K and 1 bar, and all else is at 0 K. No growth is in equilibrium with so unstable a crystal. Its own atoms' chemical potentials are on average 0.06 eV higher than those that are used, and one element's may be many times that, which would shift the formation energies, but not the levels.", "By this method, the last hole at a charge of +2 is bound hardly more deeply, if at all, than one that traps itself in the perfect crystal, which gains 0.78 eV with its self-interaction avoided. So it may belong or pass to the host, and that charge may not be stable. Each charge's spin was chosen at a k-point that splits degenerate levels, and in PBEsol unless another came close there, so a higher one may be the true one. Only its likeliest places were calculated, so a lower one may have been missed. Only the nearest neighbours are listed, so longer bonds may be left out. HSE06 often makes so wide a gap too narrow, by a few tenths of an eV or, in the widest, by over 2 eV, so levels may lie further from one edge or both than is given, and one just inside the true gap may be missed. The edges' error also passes into the formation energies of charged states, and of those with a shallow or localised carrier."]}, "run_times": {"this_property": ["Our DFT code, r²SCAN single point, 8 runs: from 13 s (16 atoms, 48 k-points) to 68 s (81 atoms, 1 k-point, spin-polarised, charged cell) on 4 vCPUs (Intel Xeon), summing to 5.6 min.", "Our DFT code, HSE06 single point with band energies (16 atoms, 81 k-points, bands at 3 k-points): 86 s on 16 vCPUs (AMD EPYC).", "Our DFT code, r²SCAN single point with band energies (16 atoms, 96 k-points, bands at 4 k-points): 8 s on 4 vCPUs (Intel Xeon 6975P-C).", "Our DFT code, r²SCAN DFPT Γ-point phonons, permittivity and Born charges with their ground state (16 atoms, 80 k-points, further k-points of its own for the field's response): 88 s on 4 vCPUs (Intel Xeon 6975P-C).", "pydefect, finite-size charge corrections, 27 runs: 2 to 3 s each on 4 vCPUs (AMD EPYC), summing to 68 s.", "Its runs, timed or not, include those on the perfect crystal, and any on an element, but not those behind its hull of competing phases."]}}